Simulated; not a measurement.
{"formula": "Pt2Si3", "space_group": "P6_3/mmc", "property": "surface energy and work function", "of": {"face": "(0 0 0 1)", "termination": "Si, with Pt at 0.87 Å beneath it as cut"}, "method": {"name": "r²SCAN on a slab", "program": "dft", "known_error": "In our r²SCAN tests, work functions were 0.2 eV too low on average and up to 0.7 (37 faces of 16 crystals), and five elements' mean surface energies within 21% of measurement; compounds' are untested."}, "notes": ["The surface stress is rough: in our test on one face of a metal, it went from 0.8 to 1.9 N/m with the mesh and the thickness.", "The cut breaks 15.1 Pt–Si (2.42 Å) bonds per nm², for the two new faces together.", "The slab is bare and stoichiometric. A learned potential (PET-OMat) chose its cut and starting positions, from which r²SCAN relaxed it. A reconstruction may have been missed, and no other thickness was tried.", "The values leave out spin–orbit coupling."], "structure": {"cell": {"a": 3.91, "c": 12.011}, "sites": [["Pt", "4f", "1/3", "2/3", 0.1369], ["Si", "2b", 0, 0, 0.25], ["Si", "4f", "1/3", "2/3", 0.5648]], "relaxed_in": "r²SCAN", "starting_structure": "a calculated one from the Materials Project", "slab": {"atoms": 10, "thickness_A": 12.0, "surface_cell": {"a": 3.91, "b": 3.91, "gamma": 120.0}}}, "values": {"surface_energy_J_per_m2": 1.29, "work_function_eV": 4.34, "tensile_surface_stress_averaged_over_directions_N_per_m": 0.5, "outer_atoms_move_out_from_slab_middle_A": {"Si": -0.22}}, "ground_state": {"method": "r²SCAN", "program": "dft", "energy_above_hull_meV_per_atom": 17, "magnetic_order": "none"}, "notes_on_the_results": {"notes": ["Another cut of this face gives 1.32 J/m²."]}, "run_times": {"this_property": ["The learned potential PET-OMat, first guess at the structure, which DFT may not use (10 atoms): 13 s on 4 vCPUs (AMD EPYC).", "The learned potential PET-OMat, screening and relaxations of candidate slabs, 3 runs (at most 112 atoms): from 17 s (1 face) to 6.0 min (15 faces) on 16 vCPUs (AMD EPYC), summing to 7.3 min.", "r²SCAN relaxation in a fixed cell, 4 runs (cell with vacuum): from 6 s (10 atoms, 100 k-points, 4 steps) to 2.0 min (40 atoms, 30 k-points, 7 steps) on 16 vCPUs (AMD EPYC), summing to 4.9 min.", "r²SCAN single point, 4 runs: from 16 s (20 atoms, 672 k-points) to 46 s (40 atoms, 56 k-points, cell with vacuum) on 16 vCPUs (AMD EPYC), summing to 1.9 min.", "r²SCAN single point, 4 runs (10 atoms): from 16 s (196 k-points, cell with vacuum) to 2.9 min (1,232 k-points) on 4 vCPUs (AMD EPYC), summing to 5.6 min.", "Together these used 4.1 vCPU-hours.", "These runs were for 4 cuts of its faces together."]}}